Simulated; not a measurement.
{"formula": "C6H3Ag2ClO4S", "space_group": "P2_1/c", "property": "one free layer's structure and bands, and the energy to peel it off the crystal", "method": {"name": "r²SCAN+rVV10, with HSE06 for the gap that is marked so", "program": "dft", "known_error": "In our tests its exfoliation energies lay within the wide scatter of measurements for three crystals and 35% under the one measurement for a fourth, the gaps of 11 monolayers were on average a fifth narrower than tunnelling spectra give on a substrate (which itself narrows them), and the ionisation energies of three dichalcogenides were within 0.15 eV of the usual values on a substrate, so that with the narrow gaps their affinities came out 0.4 to 0.6 eV too large, while wide-gap BN's ionisation energy was 1.5 eV too small. Those tests were all without HSE06."}, "notes": ["Energies are for each Å² that the layer has in the crystal.", "X lies along the layer's a, and Y along its b.", "The layer's values leave out spin–orbit coupling.", "The shortest contact between the crystal's layers is H–Cl.", "The layer was relaxed with about 14 Å of vacuum between its images, keeping its symmetry, and wasn't tested for distortions or unstable vibrations. Its cell is converged to about 0.3% by its stress, with any steps made between relaxations in fixed cells.", "The space group and the ground state are the bulk crystal's, as are the sizes of the errors in the later notes, though their warnings about the method hold for the layer too.", "The remaining notes are on the crystal's structure and ground state.", "r²SCAN+rVV10 puts Cu's and Ag's filled d levels too high, so such a compound's gap is typically 0.6 to 1.1 eV too narrow, and can close."], "caution": "Some of these results are doubtful; see the notes after them.", "structure": {"free_layer": {"layer_group_in_its_standard_setting": "p2_1/b11", "cell": {"a": 5.788, "b": 11.711, "gamma": 90.0}, "columns": ["element", "x", "y", "height_Å"], "atoms": [["Ag", 0.1238, 0.6502, -1.65], ["Ag", 0.6238, 0.8498, -1.65], ["Ag", 0.2908, 0.3524, -0.317], ["Ag", 0.7908, 0.1476, -0.317], ["Ag", 0.2092, 0.8524, 0.317], ["Ag", 0.7092, 0.6476, 0.317], ["Ag", 0.3762, 0.1502, 1.65], ["Ag", 0.8762, 0.3498, 1.65], ["H", 0.168, 0.6116, -5.231], ["H", 0.668, 0.8884, -5.231], ["H", 0.0072, 0.1865, -3.715], ["H", 0.5072, 0.3135, -3.715], ["H", 0.4009, 0.7327, -3.703], ["H", 0.9009, 0.7673, -3.703], ["H", 0.0991, 0.2327, 3.703], ["H", 0.5991, 0.2673, 3.703], ["H", 0.4928, 0.6865, 3.715], ["H", 0.9928, 0.8135, 3.715], ["H", 0.332, 0.1116, 5.231], ["H", 0.832, 0.3884, 5.231], ["C", 0.3229, 0.4553, -4.56], ["C", 0.8229, 0.0447, -4.56], ["C", 0.2911, 0.5728, -4.553], ["C", 0.7911, 0.9272, -4.553], ["C", 0.4829, 0.4049, -3.716], ["C", 0.9829, 0.0951, -3.716], ["C", 0.4176, 0.6403, -3.674], ["C", 0.9176, 0.8597, -3.674], ["C", 0.1073, 0.0274, -2.829], ["C", 0.6073, 0.4726, -2.829], ["C", 0.0801, 0.9072, -2.776], ["C", 0.5801, 0.5928, -2.776], ["C", 0.4199, 0.4072, 2.776], ["C", 0.9199, 0.0928, 2.776], ["C", 0.3927, 0.5274, 2.829], ["C", 0.8927, 0.9726, 2.829], ["C", 0.0824, 0.1403, 3.674], ["C", 0.5824, 0.3597, 3.674], ["C", 0.0171, 0.9049, 3.716], ["C", 0.5171, 0.5951, 3.716], ["C", 0.2089, 0.0728, 4.553], ["C", 0.7089, 0.4272, 4.553], ["C", 0.1771, 0.9553, 4.56], ["C", 0.6771, 0.5447, 4.56], ["O", 0.2841, 0.2174, -1.994], ["O", 0.7841, 0.2826, -1.994], ["O", 0.2015, 0.8418, -1.966], ["O", 0.7015, 0.6582, -1.966], ["O", 0.0262, 0.4526, -1.834], ["O", 0.5262, 0.0474, -1.834], ["O", 0.1972, 0.0712, -0.34], ["O", 0.6972, 0.4288, -0.34], ["O", 0.3028, 0.5712, 0.34], ["O", 0.8028, 0.9288, 0.34], ["O", 0.4738, 0.9526, 1.834], ["O", 0.9738, 0.5474, 1.834], ["O", 0.2985, 0.3418, 1.966], ["O", 0.7985, 0.1582, 1.966], ["O", 0.2159, 0.7174, 1.994], ["O", 0.7159, 0.7826, 1.994], ["S", 0.293, 0.0958, -1.691], ["S", 0.793, 0.4042, -1.691], ["S", 0.207, 0.5958, 1.691], ["S", 0.707, 0.9042, 1.691], ["Cl", 0.1552, 0.37, -5.592], ["Cl", 0.6552, 0.13, -5.592], ["Cl", 0.3448, 0.87, 5.592], ["Cl", 0.8448, 0.63, 5.592]], "relaxed_in": "r²SCAN+rVV10"}, "bulk_crystal": {"cell": {"a": 11.687, "b": 11.706, "c": 5.98, "beta": 92.59}, "sites": [["Ag", "4e", 0.0299, 0.1398, 0.2843], ["Ag", "4e", 0.1469, 0.6495, 0.6175], ["H", "4e", 0.3108, 0.7294, 0.9182], ["H", "4e", 0.3065, 0.1892, 0.5259], ["H", "4e", 0.4364, 0.6058, 0.6983], ["C", "4e", 0.2304, 0.5914, 0.0892], ["C", "4e", 0.2336, 0.0289, 0.6176], ["C", "4e", 0.3054, 0.637, 0.9323], ["C", "4e", 0.3073, 0.098, 0.5005], ["C", "4e", 0.3773, 0.0492, 0.3469], ["C", "4e", 0.3782, 0.5681, 0.8134], ["O", "4e", 0.0216, 0.076, 0.6953], ["O", "4e", 0.1526, 0.0468, 0.0195], ["O", "4e", 0.1646, 0.6586, 0.2035], ["O", "4e", 0.1672, 0.2184, 0.7912], ["S", "4e", 0.1386, 0.0973, 0.7943], ["Cl", "4e", 0.4616, 0.1377, 0.1887]], "relaxed_in": "r²SCAN+rVV10", "starting_structure": "a measured one from the Crystallography Open Database"}}, "values": {"exfoliation_energy_meV_per_Å2": 14.9, "exfoliation_energy_meV_per_atom": 15, "layer_band_gap_eV": 2.13, "layer_gap_is_direct": null, "layer_least_direct_gap_eV": 2.14, "layer_least_direct_gap_at": "Γ", "layer_band_gap_hse06_eV": 3.04, "layer_ionisation_energy_eV": 5.76, "layer_electron_affinity_eV": 3.63, "layer_magnetic_order": "none", "layer_thickness_between_outermost_nuclei_Å": 11.18, "layer_strain_when_freed_percent": {"least": -3.2, "greatest": 0.0}, "layer_spacing_in_the_crystal_Å": 11.68, "shortest_contact_between_layers_Å": 2.68}, "ground_state": {"method": "r²SCAN+rVV10", "program": "dft", "energy_above_hull_meV_per_atom": 324, "magnetic_order": "none"}, "notes_on_the_results": {"notes": ["The layer's gap comes out indirect, with its valence top at a point 0.7 of the way from Γ to X and its conduction bottom at Γ, but by under 0.1 eV, too little for the method to settle.", "In HSE06, by the DFT code, at the same positions and without spin–orbit coupling, the layer's gap is 3.04 eV, direct or nearly so. The crystal's gap in HSE06 is 3.11 eV."]}, "run_times": {"this_property": ["r²SCAN+rVV10 single point, 11 runs (68 atoms): from 14 s to 27 s (both of those: 24 k-points) on 16 vCPUs, summing to 3.9 min.", "r²SCAN+rVV10 relaxation in a fixed cell, 7 runs (68 atoms): from 28 s (24 k-points, 7 steps) to 85 s (8 k-points, cell with vacuum, 8 steps) on 16 vCPUs, summing to 6.4 min.", "r²SCAN+rVV10 single point with band energies, 2 runs (68 atoms, 8 k-points, cell with vacuum): 36 s (bands at 20 k-points) and 68 s (bands at 39 k-points) on 16 vCPUs.", "HSE06 single point with band energies, 2 runs (68 atoms, bands at 1 k-point): 38 s (12 k-points) and 49 s (4 k-points, cell with vacuum) on 32 vCPUs (AMD EPYC).", "Together these used 4.0 vCPU-hours."]}}